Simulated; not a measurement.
{"material": "amorphous SiO₂/largely crystalline HfO₂ with an oxide layer of 75% Pm and 25% Ce", "family": "dipole layers between amorphous silica and largely crystalline hafnia", "design": {"dopant": "Ce", "codopant": "Pm", "share": 75}, "added_cations_1e14_per_cm2": {"Ce": 1.81, "Pm": 5.44}, "method": "Learned potentials made this structure. NEP89 quenched the two films, and PET-MAD relaxed them, and then, with every mass set to 25 u, melted the middle of the stack at 5000 K, held it at 3200 K for 4.5 ps, cooled it to 1400 K in 9 ps and then to 100 K, and relaxed it. r²SCAN in our DFT code at 500 eV (PAW, Γ point, dipole correction) then relaxed it for up to 12 steps, towards 0.12 eV/Å. Atoms tagged 0 stayed where the potentials put them, and those tagged 2 moved as one body. The undoped stacks' and crystalline oxides' values were calculated beforehand in our DFT code, with the same PAW files. A threshold shift is the vacuum step of a blank, which is the same stack with a layer of HfO₂, less this stack's. The learned potential is poor for open 4f shells, so it melted La in place of Pm, and only the DFT relaxation tells the two apart. There Pm is trivalent, with its 4f electrons held in the core, so their levels are left out of the gap.", "check_against_measurements": "This method missed its check: for six elements, differences between mean shifts were 0.32 V off, where 0.25 was allowed and predicting no change gives 0.44. That supports a large change's direction, and not its size. The other quantities are unchecked. No measured shift was compared for Ce. No measured shift was compared for Pm.", "limits": "There is no silicon channel, gate metal or fixed charge, and the layer was put at the interface by hand. The potentials have no explicit long-range electrostatics. PET-MAD's energies favour large dipoles more than r²SCAN's do, so it probably exaggerates differences between layers. The slab's free faces can set its gap. The melt's height is fixed by an assumed volume for each oxide, which the added thickness mostly repeats.", "note": "This is one small glass. Its step scatters from glass to glass by 0.6 to 1.2 V, depending on the layer, so only the mean of many is a prediction. A state's shares are as our DFT code divides it among the atoms, and another division would give other shares.", "caution": "Some of these results are doubtful; see the notes after them.", "zero_of_the_shifts": "The blank only adds HfO₂ to HfO₂, which should shift nothing, yet its vacuum step lies 0.26 ± 0.05 V from that of the stack with no layer, for an unknown cause. So the zero of these shifts is unsure by about that much, and those from the blank were mostly more negative than the measured ones.", "threshold_shift_of_all_cells_V": {"mean": -0.546, "standard_error": 0.064, "cells": 127, "mean_from_the_stack_with_no_layer": -0.279}, "r2SCAN": {"vacuum_step_hafnia_less_silica_eV": -1.28, "slab_gap_eV": 1.662, "highest_filled_state_shares": {"O": 0.95, "Si": 0.0, "Hf": 0.02, "Pm": 0.03, "Ce": 0.0}, "lowest_empty_state_shares": {"O": 0.03, "Si": 0.0, "Hf": 0.0, "Pm": 0.0, "Ce": 0.97}, "threshold_shift_V": -0.213, "largest_force_left_eV_per_angstrom": 0.08, "dopants": {"Ce": {"effective_coordination_number": 5.13, "oxygen_bond_angstrom": 2.212, "share_of_its_oxygens_on_Si": 0.09, "share_of_its_oxygens_on_Hf": 0.64}, "Pm": {"effective_coordination_number": 5.14, "oxygen_bond_angstrom": 2.338, "share_of_its_oxygens_on_Si": 0.33, "share_of_its_oxygens_on_Hf": 0.63}}, "Si_O_Si_bridges": 44, "oxygens_on_one_Si": 8, "O_O_bonds": 0}, "HSE06_on_that_structure": {"vacuum_step_hafnia_less_silica_eV": -1.422, "slab_gap_eV": 3.258}, "structure_from_the_learned_potentials": {"cell_angstrom": [10.5, 10.5, 29.0], "elements": "O Si Si O O Si Si O O Si O O Si O O O O O Si O O O O O O O O O Si O O Si O O O Si Si O O O Si O O O Si O O Si O O Si Si Si O Si O O O O Si O O Si Si Si O Si Si O O O O Hf Hf O Hf Hf O O O Hf Hf O O O O O O O O O O Hf O O O Hf Hf Hf O O O O O O Hf O Hf O O O O O O O O O Hf Hf Hf O O O Hf O O O Hf O O Hf Hf Hf O O Hf O O Hf O O Hf O Hf Pm Ce O O Ce O O O O Pm Pm O Pm O O Pm O O O Pm O", "tags": "100010111110100100110000101010101110111100001000010111000110101000100110121112112212122212122221121221112221121211222221211111121211212222111122111111111111111111111", "positions_angstrom": [[10.387, 0.222, 9.649], [2.773, 7.508, 5.891], [5.548, 6.995, 6.695], [3.584, 1.217, 7.636], [2.25, 1.406, 9.934], [3.217, 6.475, 8.401], [10.4, 4.974, 10.393], [2.75, 3.067, 12.847], [4.205, 10.242, 9.811], [4.819, 9.58, 11.157], [8.269, 2.535, 8.994], [2.497, 7.604, 7.49], [1.234, 3.271, 12.271], [8.548, 8.969, 5.733], [0.393, 4.509, 6.469], [1.335, 10.049, 11.7], [6.854, 7.806, 7.207], [10.115, 5.268, 8.832], [3.708, 1.176, 9.238], [3.746, 9.731, 12.45], [9.142, 8.653, 8.303], [6.147, 5.694, 5.933], [2.276, 0.732, 5.503], [8.913, 0.657, 7.27], [1.206, 4.127, 10.873], [10.33, 0.14, 5.126], [0.465, 1.873, 11.791], [8.212, 4.478, 7.177], [0.986, 0.756, 10.715], [4.796, 1.503, 5.353], [9.102, 4.212, 10.964], [2.027, 4.667, 6.423], [2.754, 6.74, 9.933], [8.653, 10.287, 12.208], [4.814, 2.266, 9.677], [0.05, 9.358, 8.723], [5.257, 3.809, 9.382], [6.494, 10.294, 16.207], [5.223, 8.079, 10.953], [1.652, 9.262, 14.223], [6.69, 4.342, 6.634], [7.545, 0.778, 5.009], [4.416, 7.71, 5.738], [2.776, 3.269, 6.013], [7.53, 0.418, 11.266], [5.593, 3.934, 7.776], [2.401, 5.958, 5.455], [9.656, 5.201, 7.285], [9.346, 6.672, 6.674], [7.748, 2.047, 11.511], [8.824, 0.057, 5.738], [3.559, 3.523, 14.236], [1.455, 7.334, 10.691], [0.909, 8.416, 9.665], [1.202, 10.078, 5.831], [2.55, 5.073, 7.911], [4.798, 6.534, 8.055], [0.181, 6.416, 11.058], [4.244, 4.805, 10.044], [6.364, 1.635, 5.766], [6.622, 4.116, 10.267], [6.475, 1.238, 7.349], [7.954, 3.229, 10.427], [3.366, 1.736, 6.12], [7.773, 1.135, 8.332], [0.888, 9.844, 7.421], [2.195, 9.2, 12.753], [8.456, 7.984, 6.999], [6.737, 3.186, 5.521], [2.604, 3.368, 15.587], [7.483, 0.186, 9.632], [1.851, 8.677, 5.237], [4.594, 3.195, 19.796], [4.547, 2.138, 23.565], [9.756, 6.468, 16.716], [8.057, 3.215, 19.711], [0.916, 8.849, 19.802], [2.796, 0.989, 23.989], [4.846, 2.116, 17.64], [6.305, 2.085, 19.922], [2.794, 10.055, 22.461], [6.299, 10.053, 22.46], [0.996, 4.571, 18.244], [4.546, 3.39, 21.983], [2.786, 9.453, 20.346], [6.299, 8.681, 23.93], [9.797, 8.68, 23.941], [8.057, 8.642, 21.978], [4.462, 4.508, 18.333], [2.794, 6.242, 23.99], [6.703, 7.369, 19.569], [4.547, 0.666, 22.174], [9.794, 4.8, 22.466], [8.046, 5.918, 22.17], [6.297, 0.988, 23.988], [0.775, 9.937, 18.118], [8.098, 8.723, 19.922], [4.546, 7.388, 23.562], [2.807, 5.727, 18.396], [1.038, 8.642, 21.978], [8.049, 3.392, 21.981], [9.786, 9.923, 20.415], [5.965, 4.976, 16.378], [6.311, 9.828, 20.327], [1.045, 0.669, 22.172], [2.793, 4.801, 22.468], [4.545, 5.915, 22.175], [1.029, 3.23, 19.861], [9.893, 2.099, 19.55], [6.298, 3.43, 23.936], [2.746, 4.569, 20.34], [8.048, 0.669, 22.17], [3.072, 6.335, 16.532], [9.654, 7.459, 19.77], [1.045, 3.391, 21.986], [2.792, 8.681, 23.93], [6.296, 6.24, 23.988], [8.048, 2.136, 23.563], [6.296, 4.802, 22.465], [6.148, 5.819, 18.341], [4.547, 8.64, 21.978], [8.295, 9.676, 18.146], [4.482, 9.678, 18.254], [5.016, 6.529, 15.356], [4.278, 8.414, 15.156], [0.778, 2.107, 17.109], [9.835, 4.561, 20.316], [8.048, 7.388, 23.561], [9.011, 2.993, 15.296], [9.792, 3.428, 23.939], [2.85, 1.955, 17.064], [9.822, 0.825, 17.665], [1.043, 7.389, 23.562], [4.286, 6.87, 19.079], [9.793, 6.236, 23.99], [9.796, 10.05, 22.463], [9.796, 0.985, 23.991], [1.044, 5.917, 22.174], [4.644, 8.61, 19.87], [6.244, 4.584, 20.237], [9.486, 0.098, 15.802], [9.914, 5.913, 18.594], [2.796, 3.431, 23.941], [1.045, 2.135, 23.568], [4.72, 6.121, 11.888], [6.202, 0.478, 18.199], [3.175, 0.413, 16.009], [1.432, 7.19, 18.743], [9.205, 1.289, 13.857], [8.08, 4.849, 18.393], [0.332, 3.785, 13.479], [2.167, 7.686, 12.116], [6.359, 7.329, 16.879], [2.375, 8.729, 16.369], [6.771, 2.978, 15.873], [6.023, 0.002, 11.79], [8.092, 8.535, 16.075], [3.961, 5.081, 14.05], [6.053, 6.718, 13.727], [5.037, 0.071, 14.437], [7.271, 1.283, 14.162], [4.784, 2.507, 14.474], [7.987, 2.014, 17.9], [0.289, 4.257, 15.72], [2.711, 2.225, 19.209]]}, "structure_after_r2SCAN": {"cell_angstrom": [10.5, 10.5, 29.0], "elements": "O Si Si O O Si Si O O Si O O Si O O O O O Si O O O O O O O O O Si O O Si O O O Si Si O O O Si O O O Si O O Si O O Si Si Si O Si O O O O Si O O Si Si Si O Si Si O O O O Hf Hf O Hf Hf O O O Hf Hf O O O O O O O O O O Hf O O O Hf Hf Hf O O O O O O Hf O Hf O O O O O O O O O Hf Hf Hf O O O Hf O O O Hf O O Hf Hf Hf O O Hf O O Hf O O Hf O Hf Pm Ce O O Ce O O O O Pm Pm O Pm O O Pm O O O Pm O", "tags": "100010111110100100110000101010101110111100001000010111000110101000100110121112112212122212122221121221112221121211222221211111121211212222111122111111111111111111111", "positions_angstrom": [[10.363, 0.213, 9.647], [2.773, 7.508, 5.891], [5.548, 6.995, 6.695], [3.584, 1.217, 7.636], [2.236, 1.367, 9.944], [3.217, 6.475, 8.401], [10.396, 4.992, 10.383], [2.74, 3.073, 12.727], [4.207, 10.242, 9.744], [4.775, 9.619, 11.119], [8.286, 2.538, 8.969], [2.497, 7.604, 7.49], [1.23, 3.297, 12.166], [8.548, 8.969, 5.733], [0.393, 4.509, 6.469], [1.239, 10.054, 11.753], [6.854, 7.806, 7.207], [10.115, 5.268, 8.832], [3.689, 1.182, 9.234], [3.691, 9.837, 12.384], [9.142, 8.653, 8.303], [6.147, 5.694, 5.933], [2.276, 0.732, 5.503], [8.913, 0.657, 7.27], [1.208, 4.118, 10.756], [10.33, 0.14, 5.126], [0.433, 1.902, 11.741], [8.212, 4.478, 7.177], [0.959, 0.739, 10.72], [4.796, 1.503, 5.353], [9.086, 4.241, 10.952], [2.027, 4.667, 6.423], [2.751, 6.738, 9.928], [8.57, 10.282, 12.216], [4.779, 2.28, 9.687], [0.05, 9.358, 8.723], [5.244, 3.81, 9.374], [6.49, 10.309, 15.886], [5.193, 8.133, 10.915], [1.677, 9.204, 14.229], [6.69, 4.342, 6.634], [7.545, 0.778, 5.009], [4.416, 7.71, 5.738], [2.776, 3.269, 6.013], [7.488, 0.427, 11.243], [5.593, 3.934, 7.776], [2.401, 5.958, 5.455], [9.656, 5.201, 7.285], [9.346, 6.672, 6.674], [7.757, 2.052, 11.456], [8.824, 0.057, 5.738], [3.532, 3.688, 14.057], [1.466, 7.341, 10.69], [0.92, 8.418, 9.657], [1.202, 10.078, 5.831], [2.55, 5.073, 7.911], [4.798, 6.534, 8.055], [0.197, 6.418, 11.073], [4.248, 4.832, 10.006], [6.364, 1.635, 5.766], [6.617, 4.116, 10.24], [6.475, 1.238, 7.349], [7.958, 3.249, 10.389], [3.366, 1.736, 6.12], [7.773, 1.135, 8.332], [0.888, 9.844, 7.421], [2.185, 9.218, 12.752], [8.456, 7.984, 6.999], [6.737, 3.186, 5.521], [2.545, 3.628, 15.388], [7.465, 0.182, 9.618], [1.851, 8.677, 5.237], [4.554, 3.209, 19.477], [4.498, 2.141, 23.242], [9.722, 6.368, 16.391], [8.004, 3.219, 19.399], [0.878, 8.872, 19.469], [2.747, 0.993, 23.666], [4.857, 2.142, 17.354], [6.264, 2.098, 19.625], [2.745, 10.058, 22.139], [6.251, 10.057, 22.137], [0.969, 4.593, 17.899], [4.498, 3.394, 21.66], [2.748, 9.472, 20.026], [6.25, 8.684, 23.607], [9.748, 8.683, 23.618], [8.009, 8.646, 21.656], [4.399, 4.51, 18.004], [2.746, 6.245, 23.668], [6.634, 7.413, 19.283], [4.498, 0.669, 21.852], [9.746, 4.803, 22.143], [7.998, 5.922, 21.848], [6.249, 0.992, 23.665], [0.783, 9.964, 17.786], [8.054, 8.741, 19.609], [4.498, 7.392, 23.239], [2.78, 5.766, 18.045], [0.99, 8.646, 21.656], [8.0, 3.396, 21.659], [9.744, 9.95, 20.085], [5.936, 5.057, 16.114], [6.26, 9.86, 19.995], [0.997, 0.673, 21.85], [2.744, 4.805, 22.146], [4.496, 5.919, 21.853], [1.006, 3.278, 19.548], [9.87, 2.132, 19.208], [6.249, 3.434, 23.614], [2.69, 4.58, 20.02], [8.0, 0.672, 21.847], [3.189, 6.532, 16.282], [9.604, 7.495, 19.414], [0.997, 3.394, 21.663], [2.744, 8.685, 23.607], [6.248, 6.244, 23.666], [8.0, 2.139, 23.241], [6.248, 4.806, 22.142], [6.099, 5.844, 18.063], [4.499, 8.644, 21.656], [8.264, 9.691, 17.832], [4.422, 9.593, 17.893], [5.088, 6.671, 15.089], [4.434, 8.576, 14.866], [0.74, 2.14, 16.727], [9.816, 4.583, 19.996], [7.999, 7.392, 23.238], [8.917, 3.117, 15.12], [9.744, 3.431, 23.617], [2.838, 2.103, 16.729], [9.83, 0.858, 17.389], [0.994, 7.392, 23.24], [4.242, 6.83, 18.872], [9.745, 6.24, 23.668], [9.748, 10.054, 22.141], [9.748, 0.988, 23.668], [0.995, 5.92, 21.852], [4.614, 8.603, 19.565], [6.18, 4.596, 19.92], [9.392, 0.162, 15.536], [9.882, 5.922, 18.288], [2.748, 3.434, 23.618], [0.997, 2.139, 23.245], [4.771, 6.171, 11.756], [6.167, 0.473, 17.882], [3.205, 0.569, 15.683], [1.4, 7.212, 18.431], [9.109, 1.439, 13.731], [8.026, 4.86, 18.12], [0.332, 3.901, 13.325], [2.203, 7.718, 12.087], [6.406, 7.391, 16.63], [2.642, 8.874, 16.242], [6.723, 3.063, 15.723], [5.963, 0.07, 11.758], [8.062, 8.627, 15.806], [3.927, 5.227, 13.764], [6.16, 6.71, 13.487], [5.036, 0.27, 14.21], [7.131, 1.499, 13.999], [4.745, 2.683, 14.391], [7.924, 2.024, 17.602], [0.209, 4.333, 15.509], [2.666, 2.258, 18.86]]}, "notes_on_the_results": {"known_limit": "Where our DFT code holds a lanthanide's 4f shell in the core, it uses pslibrary's PAW files with an added f projector. That projector was set by agreement with VASP, so a repeat in VASP isn't wholly independent. "}, "run_times": ["melt and quench of 2 cells with the learned potential PET-MAD, 64 runs (165 atoms): 2,588 to 6,067 s each on 4 vCPUs (AMD EPYC, Intel Xeon).", "r²SCAN relaxation in our DFT code, 128 runs (165 atoms): 529 to 2,604 s each on 16 vCPUs (AMD EPYC, Intel Xeon).", "HSE06 single point in our DFT code, 4 runs (165 atoms): 817 to 1,322 s each on 16 vCPUs (AMD EPYC, Intel Xeon)."]}